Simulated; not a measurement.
{"formula": "Sc5TiP6", "space_group": "C2/m", "property": "orbital make-up of the electronic states", "method": {"name": "r²SCAN, with Löwdin's projections of the states", "program": "our DFT code", "known_error": "In our tests on 61 crystals, our DFT code and VASP agreed within 0.05 eV on a centre and 1 point on a share nine times in ten, but another choice of orbitals often changes a share by 10 to 60% of itself, and typically moves a centre by 0.1 eV, or by 0.3 for an early metal's d and 0.7 for a metal's p."}, "notes": ["Our DFT code projects the states on free atoms' orbitals, made orthogonal by Löwdin's method, and our own script averages over energy, so counts and shares are approximate.", "A shell's centre is the mean energy of the middle 80% of its filled states, over all its element's atoms, and its marks are the means around their 10% and 90% points. Its count includes its share of the bonds, so a formally empty shell has one too.", "Energies are from the Fermi level, and states are counted down to −17 eV. A shell may have gaps between its marks, so its centre is a mean and needn't be a level. Weight in a distant band can pull a mark far out, and the centre too.", "Densities of states are of both spins, and are converged to about 5%, except beside narrow peaks and in dips. Those at the Fermi level are averaged over about 0.1 eV, so beside a steep edge they take in its tail.", "The rest of the states lies in shells that aren't named, such as most elements' outer s, or in no orbital, as between the atoms. Most metals' empty p shells aren't projected on, so their neighbours' counts and shares take in part of that weight.", "The d shell of Sc is wide enough to take in part of the neighbours' states, so its weight in the filled states and at the Fermi level can be too high."], "values": {"filled_shells": {"Sc 3d": {"electrons_per_atom": 1.8, "centre_eV": null, "lower_mark_eV": null, "upper_mark_eV": -1.2}, "Ti 3d": {"electrons_per_atom": 2.7, "centre_eV": -2.9, "lower_mark_eV": null, "upper_mark_eV": -0.8}, "P 3p": {"electrons_per_atom": 4.0, "centre_eV": -3.11, "lower_mark_eV": -4.7, "upper_mark_eV": -1.7}}, "states_at_the_fermi_level_per_eV_per_atom": 0.2, "mean_states_per_eV_per_atom_in_ranges_from_the_fermi_level": {"−1.5 to 0 eV": 0.16, "−0.3 to 0 eV": 0.17, "0 to 0.3 eV": 0.28, "0 to 1.5 eV": 0.55}, "shares_at_the_fermi_level_percent": {"Sc 3d": 45, "Ti 3d": 31, "P 3p": 19, "the rest": 6}, "states_at_the_fermi_level_per_eV_per_atom_of_its_element": {"Sc 3d": 0.22, "Ti 3d": 0.75, "P 3p": 0.076}}, "structure": {"cell": {"a": 6.435, "b": 11.142, "c": 6.435, "beta": 109.46}, "sites": [["Sc", "2a", 0, 0, 0], ["Sc", "4g", 0, 0.3311, 0], ["Sc", "4h", 0, 0.1661, 0.5], ["Ti", "2d", 0, 0.5, 0.5], ["P", "4i", 0.2577, 0, 0.7456], ["P", "8j", 0.2436, 0.3376, 0.7441]], "relaxed_in": "r²SCAN", "starting_structure": "a calculated one from the Alexandria database"}, "ground_state": {"method": "r²SCAN", "program": "our DFT code", "energy_above_hull_meV_per_atom": 19, "magnetic_order": "none"}, "notes_on_the_results": {"notes": ["Part of Sc 3d lies far down, among the s bands, which pull its lower mark down to −8.1 eV, and can pull its centre too, which comes out at −3.02 eV, so neither is given as a value.", "Part of Ti 3d lies far down, among the s bands, which pull its lower mark down to −6.4 eV, so that isn't given as a value.", "Within 1.5 eV of the Fermi level the density of states, per eV and atom and averaged over about 0.1 eV, is highest (1.10) at +1.45 eV. Within 1.5 eV of the Fermi level it is lowest (0.12) at −0.70 eV."]}, "run_times": {"this_property": ["Our DFT code, r²SCAN single point with density of states (12 atoms, 294 k-points, 1,859-point k-mesh for the density of states): 45 s on 16 vCPUs (AMD EPYC)."]}}